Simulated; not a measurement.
{"defect": "Ga in place of Al", "place": "3.3 Å into the amorphous Al₂O₃ from interface 2, the lower cation-terminated (001) face of In₀.₅Ga₀.₅As under Al₂O₃", "stack": "Al₂O₃ on cation-terminated In₀.₅Ga₀.₅As(001)", "series": ["Ga on the Al site of amorphous Al₂O₃ in a stack of Al₂O₃ on cation-terminated In₀.₅Ga₀.₅As(001), by its depth at interface 2, the lower cation-terminated (001) face of In₀.₅Ga₀.₅As under Al₂O₃"], "model": "The clean cell has 262 atoms and is 11.8 × 11.7 Å in the plane. It repeats 19 Å of In₀.₅Ga₀.₅As and 13 Å of amorphous Al₂O₃, with no vacuum. The cell is a periodic stack of 19 Å of In₀.₅Ga₀.₅As(001), at its own r²SCAN lattice in the plane, and 13 Å of amorphous Al₂O₃, of about 3.2 g/cm³. The alloy is ordered, with In and Ga in alternate planes that are normal to the interface. The channel's two faces have 19 In–O, 14 Ga–O and 2 Ga–H bonds. The film has just enough oxygen to close every shell. The learned potentials NEP89 and PET-MAD melted the film and cooled it over about 140 ps, with restraints that kept the faces' chosen bonds, the layers and a small dipole, and kept it from crystallising. It was chosen from several such quenches for a clean gap and a weak field in the channel, in r²SCAN. r²SCAN made and undid 12 defects in it, to let it settle, and relaxed its atoms and its period. A real interface has many local structures, and this is only one model. The disorder of so small a cell leaves a built-in field of about 0.5 V/nm in the film, in HSE06, which shifts its levels with depth.", "method": "Plane-wave PAW DFT in our DFT code, with waves that fade out about a cutoff of 510 eV and end at 561, the one k-point (¼, ¼, ¼) and 0.01 eV of Gaussian smearing. The meta-GGA r²SCAN and the screened hybrid HSE06 each relaxed all the atoms, at a fixed lattice. The learned potential PET-MAD, which knows no charge, relaxed 40 starts near this site and proposed 10 forms. Rough neutral single points, and then the relaxed states' orbitals, suggested which charges could be stable with the Fermi level between about -1.6 and 2.5 eV on HSE06's scale below. No charge past ±4 was tried, nor past ±2 in a cell that differs from the clean one only by an O atom or an added H. r²SCAN relaxed the likeliest forms, and some that were built by rule, with the charge 0 or −1. In each charge that it held, it also relaxed any new form among the lowest two that another learned potential found from those forms and 32 or more distortions. That search had two rounds, whose starts and forms are counted together, repeats included. The second had more and other distortions, and handed up to twice as many forms to r²SCAN. HSE06 relaxed the lowest of them and further starts, with the charge 0 or −1. Each charge's lowest state was then solved again, in every functional, with a free spin and a search for lower electronic states. A charge counts only if it stays at the defect. Its periodic images are removed by this study's own solution of Komsa and Pasquarello's model, with a Gaussian charge and a fitted dipole between layers of calculated permittivity, lined up at the far atoms. As a check, HSE06 relaxed each state again in a cell of twice the area, without that search. A layer's band edges are calculated apart, in the same functional on a k-mesh, and lined up by the potential at its inner atoms. They are the bulk material's, and lack a thin layer's confinement, though a monolayer's are those of the lone sheet. A crystal's have r²SCAN's shift from spin–orbit coupling, which nothing else has, and a glass's lie in the tails of its bands. No energy has vibrations or temperature.", "known_errors": "Against 10 measured levels of dangling bonds at Si and SiC under SiO₂, HSE06 was 0.58 eV off on average (28% of the gap). That failed our check, as it did no better between like cases than predicting no change. On Si its +1/0 levels were on average 0.31 eV too low (28%), and its 0/−1 levels 0.13 eV too high (12%). On SiC those of a C adatom over a second-layer C, which may not be the measured centre, were 2.01 eV too high (62%). Against 46 measured levels of main-group defects in bulk crystals, placed in the middle of such stacks' channels, HSE06 gave a value for 43, and was 0.13 eV off on average (7% of the gap). That missed our marks, but beat predicting no change between like cases. Against 24 measured levels of transition metals placed likewise, HSE06 was 0.18 eV off on average (13% of the gap). That passed our check. Against 9 measured levels in insulators, which are less surely assigned, HSE06 gave a value for 7, and was 0.54 eV off on average (8% of the insulator's calculated gap), mostly too low. That missed our marks, but beat predicting no change between like cases. Against 36 measured valence offsets at insulators, HSE06 was 0.73 eV off on average (36% of their size), mostly too low. That missed our marks, but beat predicting no change between like cases. HSE06's isotropic hyperfine couplings were a median of 22% from 9 measured ones. That missed our marks, but beat predicting no change between like cases. This stack's HSE06 barrier for holes from In₀.₅Ga₀.₅As into amorphous Al₂O₃, as a mean over its interfaces, is 0.50 eV (19%) under one laboratory's measurement. This stack's HSE06 barrier for electrons from the valence edge of In₀.₅Ga₀.₅As into amorphous Al₂O₃, as a mean over its interfaces, is 0.08 eV (2%) under the median of 2 laboratories' measurements. A 4×4 k-mesh moved r²SCAN's formation energies of seven defects by up to 0.03 eV (about 1%) in a stack on Si that is 12 Å wide, and a Si vacancy's by 0.18 eV (about 5%) in one of 11 Å. The search for forms had one round unless the method says two, and it can miss a lower one, above all in a glass. After one round, a harder search put some charge over 0.1 eV lower in r²SCAN in 18 of 70 random defects, by 0.55 eV on average (19% of those formation energies) and up to 1.3. After two, a third round did so in 8 of 50 others, by 0.47 eV on average (23% of those formation energies) and up to 1.0. A state with fewer than two unpaired electrons had our DFT code's light search for lower electronic states, and its standard one lowered none of 180 such states. In 139 defects, VASP's r²SCAN levels on the same structures differed by 0.02 eV on average (0.8% of the first layer's HSE06 gap).", "notes": ["None of the other charges that were tried gave HSE06 a deep level in that range. This cell can't show a shallow level.", "The defect may have further levels in its own layer's wider gap, since a charge whose orbital lies in the bands of In₀.₅Ga₀.₅As can't be kept on it here."], "conventions": "Edges, levels and orbitals count from each functional's own valence edge of In₀.₅Ga₀.₅As, where that layer comes nearest to the defect. A formation energy has the Fermi level there, and exchanges atoms with α-Ga and fcc Al. A solid element has its r²SCAN structure, a dense k-mesh, and no spin unless it's Cr, Mn, Fe, Co or Ni. A hybrid's energy for a metal is a doubtful zero, as the program often warned there of an unstable state, and its search lowered Co and Ni by 0.1 to 0.3 eV an atom. Atoms keep their numbers in the clean stack. The near atoms' places count from the defect's centre, with z across the layers. Each is at its periodic image nearest that, so a bond may cross the cell's edge. An IAO charge is an atom's charge in our DFT code's intrinsic atomic orbitals.", "the_site_in_the_clean_stack_in_HSE06": {"atoms": [{"atom": "Al221", "bonds_angstrom": ["O 1.812", "O 1.837", "O 1.863", "O 1.893", "O 1.974"], "iao_charge": 1.29}]}, "band_edges_eV": {"HSE06": {"In₀.₅Ga₀.₅As": {"valence": 0.0, "conduction": 0.52}, "amorphous Al₂O₃": {"valence": -2.07, "conduction": 3.36}}, "HISS": {"In₀.₅Ga₀.₅As": {"valence": 0.0, "conduction": 0.84}, "amorphous Al₂O₃": {"valence": -2.56, "conduction": 3.94}}, "TASK": {"In₀.₅Ga₀.₅As": {"valence": 0.0, "conduction": 0.83}, "amorphous Al₂O₃": {"valence": -1.61, "conduction": 4.51}}, "r²SCAN": {"In₀.₅Ga₀.₅As": {"valence": 0.0, "conduction": 0.19}, "amorphous Al₂O₃": {"valence": -1.46, "conduction": 2.91}}, "G₀W₀ from HSE06, in the bulk crystal, on HSE06's scale, with no like correction to the defect's levels": {"known_error": "G₀W₀'s edges aren't shown to be better than the hybrids'. It has no vertex terms or vibrations, its gap of Si is 1.41 eV, or 26% over the 1.12 measured at room temperature, and a start from r²SCAN made seven crystals' gaps 6 to 15% narrower.", "In₀.₅Ga₀.₅As": {"valence": -0.53, "conduction": 0.14}}}, "lowest held charges as the Fermi level rises through the gap of In₀.₅Ga₀.₅As": {"HSE06": ["0"], "HISS": ["0"], "TASK": ["0"], "r²SCAN": ["0"]}, "charge_states": [{"charge": "0", "in_HSE06": {"net_spin_moment_mu_B": 0, "atoms": [{"atom": "Ga263", "bonds_angstrom": {"O175": 1.786, "O240": 1.836, "O169": 1.865, "O194": 1.884}, "bond_angles_degrees": [95.8, 105.8, 110.9, 112.0, 113.7, 116.5], "iao_charge": 1.13}, {"atom": "In3", "bonds_angstrom": {"O123": 2.097, "O118": 2.171, "As11": 2.597, "As14": 2.601}, "bond_angles_degrees": [89.5, 93.1, 110.6, 114.5, 118.4, 123.4], "iao_charge": 0.82, "iao_charge_in_the_clean_stack": 0.83}, {"atom": "O128", "bonds_angstrom": {"Al140": 1.676, "Ga8": 1.782}, "bond_angles_degrees": [148.0], "iao_charge": -0.89, "iao_charge_in_the_clean_stack": -0.83}, {"atom": "Al140", "bonds_angstrom": {"O128": 1.676, "O178": 1.764, "O169": 1.782, "O123": 1.785}, "bond_angles_degrees": [98.3, 98.8, 112.2, 112.3, 116.7, 119.1], "iao_charge": 1.32, "iao_charge_in_the_clean_stack": 1.31}, {"atom": "O175", "bonds_angstrom": {"Ga263": 1.786, "Al220": 1.788, "Al187": 1.888}, "bond_angles_degrees": [105.1, 116.3, 130.1], "iao_charge": -0.83, "iao_charge_in_the_clean_stack": -0.92}], "new_bonds_angstrom": {"In3–O118": 2.17, "Al161–O228": 1.84, "O165–Al213": 2.08, "O169–Ga263": 1.87, "O175–Al187": 1.89, "O175–Ga263": 1.79, "Al190–O228": 1.84, "O194–Ga263": 1.88, "Al218–O254": 1.99, "O240–Ga263": 1.84}, "broken_bonds_angstrom": {"In3–O128": 3.16, "Al140–O175": 3.59}, "largest_move_of_a_host_atom_angstrom": {"within 5 Å": 1.37, "beyond": 0.82}, "included_correction_for_periodic_images_eV": 0.0, "near_atoms_angstrom": {"Ga263": [0.0, 0.0, 0.0], "O175": [-0.78, 0.82, 1.38], "O240": [0.82, 1.08, -1.24], "O169": [1.22, -1.2, 0.75], "O194": [-1.08, -1.31, -0.81], "Al237": [1.57, -2.09, -0.73], "Al208": [0.22, 0.27, -2.77], "O255": [-1.55, 0.84, -2.24], "Al187": [-2.53, 0.11, 1.45], "O204": [1.58, -1.13, -2.21], "Al220": [-0.19, 1.76], "Al140": [2.58, -0.43, 1.6], "O127": [-1.85, -1.62, 1.85], "O178": [3.01, 0.77, 0.38], "Al218": [-2.61, -0.53, -1.73], "Al206": [-2.17, -2.37, 0.24], "Al193": [2.49, 1.86, -1.19], "O128": [2.34, 0.14, 3.16], "O123": [3.91, -1.57, 1.93], "Ga8": [1.39, 1.15, 4.28], "In3": [4.41, -2.13, 3.89], "As14": [2.68, -3.5, 5.27], "O118": [5.34, -3.99, 3.24], "As11": [5.89, -0.68, 5.45]}}, "change of HSE06's formation energy in a cell of twice the area, eV": 0.14, "higher_forms_without_the_electronic_search": {"HSE06": [{"eV_higher": 0.15, "net_spin_moment_mu_B": 0, "new_bonds_angstrom": {"In3–O118": 2.17, "Al161–O228": 1.82, "O165–Al213": 2.0, "O169–Ga263": 1.87, "O175–Al187": 1.87, "O175–Ga263": 1.78, "Al190–O228": 1.84, "O194–Al237": 1.98, "O194–Ga263": 1.89, "Al218–O254": 1.77, "O240–Ga263": 1.83}, "broken_bonds_angstrom": {"In3–O128": 3.08, "O132–Al152": 2.58, "Al140–O175": 3.66, "Al172–O254": 2.68, "O194–Al218": 2.68}}], "r²SCAN": [{"eV_higher": 0.16, "net_spin_moment_mu_B": 0, "new_bonds_angstrom": {"In3–O118": 2.18, "Al161–O228": 1.82, "O169–Ga263": 1.87, "O175–Al187": 1.87, "O175–Ga263": 1.78, "Al190–O228": 1.84, "O194–Al237": 1.99, "O194–Ga263": 1.9, "Al218–O254": 1.78, "O240–Ga263": 1.84}, "broken_bonds_angstrom": {"In3–O128": 3.08, "O132–Al152": 2.57, "Al140–O175": 3.64, "Al172–O254": 2.64, "O194–Al218": 2.68}}, {"eV_higher": 0.46, "net_spin_moment_mu_B": 0, "new_bonds_angstrom": {"O169–Ga263": 2.0, "O175–Ga263": 1.89, "O194–Ga263": 2.03, "O228–Ga263": 1.94, "O240–Ga263": 1.92}}]}}], "to_add_to_HSE06's_formation_energies_eV": {"with Al from amorphous Al₂O₃ that is in equilibrium with the element O": -7.49}, "charges_tried_and_not_held": {"HSE06": {"−1": "an electron lay in the stack's own empty states, wholly or in part"}, "r²SCAN": {"−1": "an electron lay in the stack's own empty states, wholly or in part"}}, "agreement_of_the_functionals": {"formation_energies_of_one_sign": "1 of 1"}, "run_times": ["r²SCAN relaxation in our DFT code, 4 runs (262 atoms): 176 to 860 s each on 16 vCPUs (AMD EPYC, AMD EPYC 9755, Intel Xeon).", "search of the defect's forms with the learned potential PET-MAD, 2 runs (262 atoms): 181 to 254 s each on 16 vCPUs (AMD EPYC).", "r²SCAN single point with a search for lower states in our DFT code (262 atoms): 114 s on 32 vCPUs (AMD EPYC).", "r²SCAN rough single points on the proposed forms in our DFT code, 2 runs (262 atoms): 68 to 174 s each on 16 vCPUs (AMD EPYC, AMD EPYC 9755).", "r²SCAN relaxation in our DFT code, 4 runs (262 atoms): 14 to 36 s each on one H100.", "relaxations with a learned potential, and not DFT, 2 runs (262 atoms): 6 s each on one shared H100.", "r²SCAN single point with a search for lower states in our DFT code (262 atoms): 15 s on one H100.", "HSE06 relaxation in our DFT code (262 atoms): 330 s on 32 vCPUs (AMD EPYC).", "HSE06 single point with a search for lower states in our DFT code (262 atoms): 55 s on one H200.", "HSE06 relaxation in our DFT code, 4 runs (262 to 524 atoms): 21 to 67 s each on one H100.", "HSE06 single point with a search for lower states in our DFT code (262 atoms): 70 s on one H100.", "HISS single point with a search for lower states in our DFT code, 2 runs (262 atoms): 70 to 74 s each on one H100.", "TASK single point with a search for lower states in our DFT code (262 atoms): 16 s on one H100.", "TASK single point with a search for lower states in our DFT code (262 atoms): 143 s on 32 vCPUs (AMD EPYC).", "HSE06 relaxation in our DFT code (524 atoms): 81 s on one H200."]}